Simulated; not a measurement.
{"formula": "CrNi3Rh12", "space_group": "P4/mmm", "property": "plasma frequency and Fermi velocity", "method": {"name": "r²SCAN", "program": "The DFT code and BoltzTraP2 26.3.1", "known_error": "In our tests on 28 metals, its plasma frequencies missed the measured ones by 13% in the median and were mostly too high, most of all in the magnets Fe and FeSn, at 1.7 and 2.6 times the measured."}, "notes": ["BoltzTraP2 interpolated the bands from 11025 irreducible k-points. The sums over the Fermi surface are at 300 K, without spin–orbit coupling. The plasma frequency is Drude's, unscreened. All electrons are taken to have one mean free path λ, which isn't calculated. Correlations that make electrons heavier are left out.", "These are the figures of the magnetic order that is given, and can change much with that order.", "The remaining notes are on the crystal's structure and ground state.", "r²SCAN puts the magnetic metals Cr, Fe and Co too low in energy beside many of their compounds, so one that has been made can seem unstable, most of all where that element is among its competing phases.", "r²SCAN can give a metal moments that are too large, or that the real one lacks, and can choose the wrong order."], "structure": {"cell": {"a": 3.756, "c": 15.012}, "sites": [["Cr", "1a", 0, 0, 0], ["Ni", "1b", 0, 0, 0.5], ["Ni", "2g", 0, 0, 0.2522], ["Rh", "1c", 0.5, 0.5, 0], ["Rh", "1d", 0.5, 0.5, 0.5], ["Rh", "2h", 0.5, 0.5, 0.2504], ["Rh", "4i", 0, 0.5, 0.1261], ["Rh", "4i", 0, 0.5, 0.3756]], "relaxed_in": "r²SCAN", "starting_structure": "a calculated one from the Alexandria database"}, "values": {"plasma_frequency_eV": 6.18, "rms_fermi_velocity_1e5_m_per_s": 4.57, "resistivity_times_mean_free_path_1e-16_ohm_m2": 6.31, "lowest_plasma_frequency_eV": 5.68, "highest_plasma_frequency_eV": 6.41, "resistivity_times_mean_free_path_along_best_axis_1e-16_ohm_m2": 5.87, "resistivity_times_mean_free_path_along_worst_axis_1e-16_ohm_m2": 7.42, "spin_polarisation_of_current_percent": -28}, "ground_state": {"method": "r²SCAN", "program": "dft", "energy_above_hull_meV_per_atom": 13, "magnetic_order": "ferrimagnetic"}, "notes_on_the_results": {"notes": ["The plasma frequency is 6.41 eV in the ab plane and 5.68 along c, with a root mean square of 6.18.", "The resistivity times λ is 5.87 × 10⁻¹⁶ Ω m² in the ab plane and 7.42 along c, with a harmonic mean of 6.31.", "The mean plasma frequency is 3.70 eV for the majority spin and 4.95 eV for the minority spin, which add in squares. In these sums the two spins have 0.33 and 0.60 states per eV and atom, with root-mean-square velocities of 4.61 and 4.55 × 10⁵ m/s. With one relaxation time, the current's spin polarisation is 28%, in favour of the minority spin."]}, "run_times": {"this_property": ["r²SCAN single point with band energies, 82 runs (16 atoms, 972 k-points, spin-polarised): from 45 s (bands at 160 k-points) to 2.9 min (bands at 268 k-points) on 16 vCPUs, summing to 2.2 h.", "BoltzTraP2, band interpolation and Boltzmann transport, 5 runs (16 atoms, 43 bands): from 5 s (45 irreducible k-points) to 30 s (1,620 irreducible k-points) on 4 vCPUs (AMD EPYC), summing to 72 s.", "BoltzTraP2, band interpolation and Boltzmann transport, 2 runs (16 atoms, 43 bands): 2.0 min (4,104 irreducible k-points) and 12 min (11,025 irreducible k-points) on 32 vCPUs.", "Together these used 43 vCPU-hours."]}}